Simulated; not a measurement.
{"material": "amorphous Ga₂O₃ on Ge", "family": "amorphous insulators on silicon, germanium and other cubic channels", "design": {"channel": "Ge", "host": "Ga", "guest": null, "share": 0.3, "nitrogen": 0}, "what": "one periodic stack of amorphous Ga₂O₃ and Ge(001), with two interfaces", "formula": "Ga60Ge88O106", "method": "A stack is periodic, with two abrupt interfaces on Ge(001), and has no native oxide, interlayer, hydrogen or fixed charge. The insulator has just enough extra anions to take the electrons of the faces' cut bonds. The insulator was melted and quenched between the faces by the learned potential PET-MAD, with every mass set to 25 u, under restraints that keep the channel whole, its back bonds free of anions, the anions apart and the film unpolarised. Then r²SCAN relaxed it for up to about eight steps at one k-point, with the channel's inner planes held, and lined up the two sides by the potentials at their atoms. The insulator's edges are medians over 6 cells of the glass alone, which PET-MAD quenched and r²SCAN relaxed. They are from PBE0 with 1/ε∞ of exact exchange, in one snapshot of PET-MAD's zero-point and 300 K vibrations. The channel's edges are HSE06's at r²SCAN's lattice, with the valence edge raised as spin–orbit coupling raises r²SCAN's. The code is our DFT code, but for the channel's lattice and spin–orbit shift and the glass's ε∞, which are VASP's.", "check_against_measurements": {"summary": "This method failed its check, against internal photoemission from one group on 12 channels and photoemission from seven groups on silicon. Between channels, a change in the insulator's conduction edge over the channel's valence edge was 0.68 eV off (root mean square), where 0.5 was allowed and predicting no change gives 0.70. A change of insulator was 0.69 eV off for electrons, against 0.64, and 0.87 for holes, against 0.92. Without silica, both were about twice as far off as predicting no change. Against internal photoemission, the conduction edges of insulators other than silica lay 0.5 eV too low on silicon, on average, and 0.5 eV too high on germanium. Barriers for holes were 0.7 eV too high on average, and Al₂O₃'s and HfO₂'s on silicon 0.9 to 2.3 eV too high. Nine of the alloy channels weren't compared, SiGe among them. The channel's gap, which the barrier for electrons subtracts, is unchecked, as are the density, the permittivity and the bonds.", "properties": {}}, "caveats": ["The potential feels no long-range field, and it sets where the ions near the interface end up, and so the interface's dipole. Melting eight pairs again in r²SCAN moved their mean barriers by up to 0.7 eV, and the standard errors leave that out.", "A stack has a gap if r²SCAN gives it over 0.3 eV at its one k-point. The others are averaged in, and the mean is unsound if they are the majority.", "By our own rule, a cell is partly crystallised if its cations' strongest Bragg peak is over half a perfect crystal's. Glassy ones have 0.15 to 0.4 of it, and some lie between.", "The hybrid's gaps of these glasses can miss those of real films by about 2 eV either way. Silica's is 9.9 eV against a measured 8.9 (Afanas'ev and Stesmans, 2000)."], "this_stack": {"electron_barrier_ev": 0.384, "hole_barrier_ev": 3.684, "r2scan_gap_at_one_k_point_ev": 0.64}, "mean_of_all_stacks": {"electron_barrier_ev": 0.398, "hole_barrier_ev": 3.67, "percent_with_a_gap": 70.0}, "partly_crystallised": false, "strongest_bragg_peak_of_the_cations": 0.274, "mean_atom_of_the_channel_faces": {"bonds_to_insulator_anions": 2.062, "bonds_to_insulator_cations": 0.0, "bonds_along_the_face": 0.0, "share_with_under_four_bonds": 0.0}, "largest_force_left_ev_angstrom": 0.026, "quench_ps": 14.7, "structure_from_learned_potential": {"lattice_angstrom": [[11.361, 0.0, 0.0], [0.0, 11.361, 0.0], [0.0, 0.0, 33.295]], "sites_fractional": [["Ge", 0.9978, 0.9645, 0.4259], ["Ge", 0.2699, 0.277, 0.4323], ["Ge", 0.9892, 0.4892, 0.4172], ["Ge", 0.2619, 0.7505, 0.431], ["Ge", 0.48, 0.967, 0.4347], ["Ge", 0.7974, 0.2623, 0.4302], ["Ge", 0.4923, 0.476, 0.4249], ["Ge", 0.7715, 0.7747, 0.4342], ["Ge", 0.1306, 0.3687, 0.3822], ["Ge", 0.3757, 0.1195, 0.3918], ["Ge", 0.1279, 0.8553, 0.3827], ["Ge", 0.3787, 0.618, 0.3856], ["Ge", 0.6343, 0.3581, 0.3873], ["Ge", 0.8886, 0.1162, 0.3856], ["Ge", 0.6261, 0.8735, 0.3888], ["Ge", 0.8642, 0.6314, 0.3846], ["Ge", 0.0022, 0.2454, 0.3411], ["Ge", 0.2497, 0.9993, 0.3446], ["Ge", 0.9953, 0.7443, 0.3406], ["Ge", 0.2512, 0.501, 0.3416], ["Ge", 0.4985, 0.2426, 0.3446], ["Ge", 0.749, 0.9997, 0.344], ["Ge", 0.502, 0.7503, 0.3437], ["Ge", 0.7446, 0.4973, 0.3432], ["Ge", 0.125, 0.125, 0.2986], ["Ge", 0.375, 0.375, 0.2986], ["Ge", 0.125, 0.625, 0.2986], ["Ge", 0.375, 0.875, 0.2986], ["Ge", 0.625, 0.125, 0.2986], ["Ge", 0.875, 0.375, 0.2986], ["Ge", 0.625, 0.625, 0.2986], ["Ge", 0.875, 0.875, 0.2986], ["Ge", 0.0, 0.0, 0.2559], ["Ge", 0.25, 0.25, 0.2559], ["Ge", 0.0, 0.5, 0.2559], ["Ge", 0.25, 0.75, 0.2559], ["Ge", 0.5, 0.0, 0.2559], ["Ge", 0.75, 0.25, 0.2559], ["Ge", 0.5, 0.5, 0.2559], ["Ge", 0.75, 0.75, 0.2559], ["Ge", 0.125, 0.375, 0.2133], ["Ge", 0.375, 0.125, 0.2133], ["Ge", 0.125, 0.875, 0.2133], ["Ge", 0.375, 0.625, 0.2133], ["Ge", 0.625, 0.375, 0.2133], ["Ge", 0.875, 0.125, 0.2133], ["Ge", 0.625, 0.875, 0.2133], ["Ge", 0.875, 0.625, 0.2133], ["Ge", 0.0, 0.25, 0.1706], ["Ge", 0.25, 0.0, 0.1706], ["Ge", 0.0, 0.75, 0.1706], ["Ge", 0.25, 0.5, 0.1706], ["Ge", 0.5, 0.25, 0.1706], ["Ge", 0.75, 0.0, 0.1706], ["Ge", 0.5, 0.75, 0.1706], ["Ge", 0.75, 0.5, 0.1706], ["Ge", 0.125, 0.125, 0.128], ["Ge", 0.375, 0.375, 0.128], ["Ge", 0.125, 0.625, 0.128], ["Ge", 0.375, 0.875, 0.128], ["Ge", 0.625, 0.125, 0.128], ["Ge", 0.875, 0.375, 0.128], ["Ge", 0.625, 0.625, 0.128], ["Ge", 0.875, 0.875, 0.128], ["Ge", 0.9957, 0.0049, 0.0857], ["Ge", 0.2591, 0.2482, 0.0845], ["Ge", 0.0056, 0.4953, 0.0822], ["Ge", 0.2556, 0.7454, 0.085], ["Ge", 0.5015, 0.9996, 0.0843], ["Ge", 0.749, 0.2519, 0.0824], ["Ge", 0.5006, 0.4944, 0.0841], ["Ge", 0.7666, 0.7379, 0.0865], ["Ge", 0.1477, 0.3793, 0.0405], ["Ge", 0.3868, 0.132, 0.0388], ["Ge", 0.1284, 0.8791, 0.0485], ["Ge", 0.377, 0.617, 0.0408], ["Ge", 0.6216, 0.3731, 0.0378], ["Ge", 0.8761, 0.1278, 0.0396], ["Ge", 0.6434, 0.8709, 0.0503], ["Ge", 0.8804, 0.6164, 0.0376], ["Ge", 0.03, 0.2383, 0.0026], ["Ge", 0.2267, 0.0241, 0.0053], ["Ge", 0.0154, 0.7575, 0.0041], ["Ge", 0.2896, 0.479, 0.989], ["Ge", 0.5016, 0.2544, 0.9877], ["Ge", 0.7341, 0.0034, 0.0008], ["Ge", 0.5289, 0.7382, 0.0111], ["Ge", 0.7187, 0.522, 0.9943], ["O", 0.5557, 0.55, 0.4648], ["Ga", 0.1394, 0.1854, 0.7139], ["O", 0.0805, 0.1414, 0.8283], ["O", 0.3874, 0.3634, 0.9774], ["Ga", 0.7548, 0.6814, 0.87], ["O", 0.7112, 0.0984, 0.8816], ["Ga", 0.4937, 0.5917, 0.735], ["O", 0.7369, 0.9576, 0.9481], ["O", 0.2897, 0.0089, 0.6121], ["Ga", 0.2549, 0.4955, 0.8849], ["O", 0.6259, 0.6215, 0.6114], ["O", 0.7262, 0.7356, 0.8168], ["Ga", 0.5819, 0.834, 0.7993], ["Ga", 0.5235, 0.7162, 0.5826], ["O", 0.1424, 0.4808, 0.7474], ["O", 0.7029, 0.1034, 0.6234], ["O", 0.751, 0.444, 0.951], ["O", 0.4946, 0.0692, 0.5668], ["Ga", 0.0407, 0.7643, 0.8667], ["Ga", 0.7434, 0.8136, 0.5299], ["O", 0.5129, 0.1524, 0.8455], ["Ga", 0.9754, 0.225, 0.7976], ["Ga", 0.9849, 0.4546, 0.753], ["Ga", 0.0843, 0.5071, 0.5054], ["Ga", 0.1742, 0.8975, 0.5027], ["Ga", 0.1987, 0.7178, 0.929], ["Ga", 0.4948, 0.2883, 0.8811], ["Ga", 0.6019, 0.0386, 0.7455], ["O", 0.0901, 0.8614, 0.8257], ["O", 0.3575, 0.8714, 0.4403], ["O", 0.9528, 0.0367, 0.9089], ["Ga", 0.4678, 0.7144, 0.8801], ["Ga", 0.9433, 0.0534, 0.6595], ["Ga", 0.2109, 0.6171, 0.7303], ["O", 0.7172, 0.8341, 0.6322], ["O", 0.5236, 0.2244, 0.9335], ["Ga", 0.852, 0.2471, 0.7027], ["Ga", 0.9071, 0.2419, 0.5164], ["O", 0.8902, 0.2933, 0.8906], ["O", 0.8749, 0.5849, 0.7557], ["Ga", 0.1607, 0.0034, 0.8189], ["O", 0.0563, 0.8702, 0.5433], ["O", 0.271, 0.2388, 0.5615], ["O", 0.1624, 0.8485, 0.6397], ["O", 0.2222, 0.2696, 0.4849], ["O", 0.9138, 0.0042, 0.6076], ["O", 0.6451, 0.1915, 0.7711], ["O", 0.2186, 0.7428, 0.4848], ["Ga", 0.2716, 0.8403, 0.595], ["O", 0.7257, 0.7382, 0.4825], ["Ga", 0.3869, 0.2092, 0.694], ["O", 0.8798, 0.7817, 0.8884], ["Ga", 0.7937, 0.2409, 0.611], ["O", 0.1032, 0.4182, 0.8741], ["Ga", 0.0455, 0.3038, 0.9103], ["O", 0.4761, 0.8477, 0.844], ["O", 0.2885, 0.0551, 0.8487], ["O", 0.6543, 0.3264, 0.6196], ["O", 0.9812, 0.3855, 0.5166], ["O", 0.8842, 0.877, 0.4475], ["O", 0.6263, 0.1107, 0.9844], ["O", 0.3554, 0.8318, 0.5453], ["O", 0.7807, 0.6566, 0.6788], ["Ga", 0.3357, 0.9572, 0.7411], ["O", 0.2867, 0.0869, 0.7102], ["O", 0.7933, 0.9689, 0.5442], ["Ga", 0.3219, 0.3601, 0.5246], ["O", 0.1114, 0.8634, 0.9098], ["O", 0.3379, 0.3419, 0.8742], ["Ga", 0.8569, 0.9298, 0.7286], ["Ga", 0.7581, 0.4043, 0.8983], ["O", 0.8019, 0.199, 0.4782], ["Ga", 0.6789, 0.7869, 0.683], ["O", 0.4912, 0.9905, 0.9096], ["O", 0.1914, 0.704, 0.5737], ["O", 0.9292, 0.8602, 0.9778], ["O", 0.0986, 0.082, 0.6734], ["O", 0.0771, 0.5568, 0.4537], ["Ga", 0.6707, 0.4707, 0.5971], ["O", 0.0083, 0.2354, 0.7429], ["O", 0.8316, 0.5082, 0.6059], ["O", 0.5424, 0.7129, 0.6972], ["O", 0.5318, 0.0988, 0.6986], ["O", 0.1067, 0.1085, 0.9812], ["Ga", 0.9777, 0.4989, 0.8469], ["O", 0.9622, 0.3902, 0.8043], ["O", 0.5317, 0.9805, 0.4832], ["Ga", 0.5529, 0.5022, 0.5168], ["Ga", 0.3988, 0.7439, 0.6733], ["O", 0.6266, 0.4875, 0.7343], ["Ga", 0.8649, 0.7083, 0.7902], ["O", 0.2426, 0.3044, 0.7047], ["O", 0.4643, 0.8646, 0.989], ["O", 0.2661, 0.0197, 0.5189], ["O", 0.9333, 0.8413, 0.7672], ["O", 0.3698, 0.5967, 0.8565], ["O", 0.3462, 0.611, 0.7004], ["O", 0.6675, 0.9776, 0.798], ["Ga", 0.36, 0.6359, 0.8032], ["Ga", 0.3753, 0.1392, 0.5919], ["O", 0.6898, 0.2736, 0.6945], ["O", 0.2328, 0.7061, 0.7783], ["O", 0.4074, 0.7658, 0.6197], ["O", 0.8388, 0.2946, 0.5632], ["O", 0.8335, 0.5313, 0.8726], ["O", 0.6216, 0.6424, 0.982], ["Ga", 0.0397, 0.7782, 0.6665], ["O", 0.614, 0.6759, 0.894], ["Ga", 0.955, 0.9915, 0.5537], ["Ga", 0.7482, 0.9623, 0.6001], ["Ga", 0.3989, 0.9028, 0.9425], ["O", 0.8882, 0.3874, 0.439], ["O", 0.4704, 0.9552, 0.7684], ["Ga", 0.0205, 0.7212, 0.5709], ["O", 0.2677, 0.5369, 0.9394], ["O", 0.8786, 0.4064, 0.7135], ["O", 0.4334, 0.2139, 0.64], ["O", 0.8561, 0.0833, 0.7112], ["Ga", 0.1023, 0.8114, 0.7695], ["O", 0.3243, 0.8727, 0.6947], ["O", 0.1878, 0.9561, 0.7657], ["Ga", 0.6714, 0.1279, 0.8235], ["O", 0.4558, 0.6174, 0.544], ["O", 0.142, 0.6432, 0.884], ["Ga", 0.5956, 0.1904, 0.654], ["O", 0.9887, 0.5888, 0.5405], ["O", 0.097, 0.7281, 0.7169], ["O", 0.2631, 0.9861, 0.9538], ["O", 0.1325, 0.6911, 0.9779], ["O", 0.4448, 0.313, 0.7321], ["Ga", 0.8055, 0.6736, 0.6183], ["O", 0.9361, 0.8942, 0.6817], ["O", 0.241, 0.5049, 0.5212], ["O", 0.844, 0.1534, 0.821], ["O", 0.4757, 0.3693, 0.5303], ["O", 0.9815, 0.6523, 0.8256], ["O", 0.0199, 0.1311, 0.5335], ["Ga", 0.1204, 0.0295, 0.9219], ["O", 0.3793, 0.3829, 0.4456], ["Ga", 0.4704, 0.9478, 0.5333], ["O", 0.9067, 0.2204, 0.6506], ["Ga", 0.2989, 0.6649, 0.5327], ["Ga", 0.4438, 0.0071, 0.8553], ["O", 0.4992, 0.6978, 0.7806], ["O", 0.379, 0.5078, 0.7691], ["O", 0.1533, 0.1835, 0.9009], ["Ga", 0.8789, 0.8971, 0.9277], ["O", 0.0091, 0.3323, 0.9618], ["O", 0.2446, 0.2729, 0.7951], ["Ga", 0.2934, 0.3703, 0.7555], ["Ga", 0.6025, 0.3179, 0.7386], ["Ga", 0.7744, 0.5343, 0.7141], ["O", 0.6977, 0.8936, 0.7251], ["O", 0.3562, 0.7657, 0.9178], ["Ga", 0.235, 0.2259, 0.8479], ["Ga", 0.182, 0.1516, 0.5233], ["O", 0.841, 0.7465, 0.5678], ["O", 0.6996, 0.4904, 0.5415], ["O", 0.6323, 0.3597, 0.8693], ["Ga", 0.6201, 0.0795, 0.9277], ["O", 0.9755, 0.6961, 0.6255], ["Ga", 0.8723, 0.4699, 0.5525], ["Ga", 0.8673, 0.1368, 0.8762], ["O", 0.5968, 0.8387, 0.5551], ["O", 0.0889, 0.9941, 0.4669], ["Ga", 0.2294, 0.9834, 0.6628]]}, "structure_after_r2scan": {"lattice_angstrom": [[11.361, 0.0, 0.0], [0.0, 11.361, 0.0], [0.0, 0.0, 33.295]], "sites_fractional": [["Ge", 0.9913, 0.9717, 0.4225], ["Ge", 0.2641, 0.2779, 0.4299], ["Ge", 0.9851, 0.4912, 0.4163], ["Ge", 0.2575, 0.7576, 0.4286], ["Ge", 0.4759, 0.9711, 0.4323], ["Ge", 0.7901, 0.2671, 0.4276], ["Ge", 0.4843, 0.4764, 0.4234], ["Ge", 0.7682, 0.7798, 0.4314], ["Ge", 0.1264, 0.3721, 0.3815], ["Ge", 0.373, 0.1226, 0.3908], ["Ge", 0.1225, 0.8594, 0.3814], ["Ge", 0.3751, 0.621, 0.3852], ["Ge", 0.6283, 0.3615, 0.3865], ["Ge", 0.8838, 0.1226, 0.3841], ["Ge", 0.6229, 0.8774, 0.3877], ["Ge", 0.862, 0.6326, 0.3842], ["Ge", 0.002, 0.2469, 0.34], ["Ge", 0.2493, 0.9992, 0.3435], ["Ge", 0.9936, 0.7434, 0.3396], ["Ge", 0.2504, 0.5013, 0.3408], ["Ge", 0.4971, 0.2437, 0.3432], ["Ge", 0.7485, 0.0007, 0.3427], ["Ge", 0.501, 0.7511, 0.3428], ["Ge", 0.744, 0.4973, 0.3424], ["Ge", 0.125, 0.125, 0.2986], ["Ge", 0.375, 0.375, 0.2986], ["Ge", 0.125, 0.625, 0.2986], ["Ge", 0.375, 0.875, 0.2986], ["Ge", 0.625, 0.125, 0.2986], ["Ge", 0.875, 0.375, 0.2986], ["Ge", 0.625, 0.625, 0.2986], ["Ge", 0.875, 0.875, 0.2986], ["Ge", 0.0, 0.0, 0.2559], ["Ge", 0.25, 0.25, 0.2559], ["Ge", 0.0, 0.5, 0.2559], ["Ge", 0.25, 0.75, 0.2559], ["Ge", 0.5, 0.0, 0.2559], ["Ge", 0.75, 0.25, 0.2559], ["Ge", 0.5, 0.5, 0.2559], ["Ge", 0.75, 0.75, 0.2559], ["Ge", 0.125, 0.375, 0.2133], ["Ge", 0.375, 0.125, 0.2133], ["Ge", 0.125, 0.875, 0.2133], ["Ge", 0.375, 0.625, 0.2133], ["Ge", 0.625, 0.375, 0.2133], ["Ge", 0.875, 0.125, 0.2133], ["Ge", 0.625, 0.875, 0.2133], ["Ge", 0.875, 0.625, 0.2133], ["Ge", 0.0, 0.25, 0.1706], ["Ge", 0.25, 0.0, 0.1706], ["Ge", 0.0, 0.75, 0.1706], ["Ge", 0.25, 0.5, 0.1706], ["Ge", 0.5, 0.25, 0.1706], ["Ge", 0.75, 0.0, 0.1706], ["Ge", 0.5, 0.75, 0.1706], ["Ge", 0.75, 0.5, 0.1706], ["Ge", 0.125, 0.125, 0.128], ["Ge", 0.375, 0.375, 0.128], ["Ge", 0.125, 0.625, 0.128], ["Ge", 0.375, 0.875, 0.128], ["Ge", 0.625, 0.125, 0.128], ["Ge", 0.875, 0.375, 0.128], ["Ge", 0.625, 0.625, 0.128], ["Ge", 0.875, 0.875, 0.128], ["Ge", 0.9926, 0.0078, 0.086], ["Ge", 0.255, 0.2524, 0.0843], ["Ge", 0.0013, 0.4989, 0.0824], ["Ge", 0.2508, 0.7494, 0.085], ["Ge", 0.4978, 0.003, 0.0844], ["Ge", 0.7451, 0.2541, 0.0828], ["Ge", 0.4958, 0.4978, 0.0837], ["Ge", 0.7618, 0.7427, 0.0865], ["Ge", 0.1396, 0.3813, 0.0398], ["Ge", 0.3799, 0.1346, 0.038], ["Ge", 0.1219, 0.8818, 0.0476], ["Ge", 0.3694, 0.6213, 0.0402], ["Ge", 0.6171, 0.3763, 0.0377], ["Ge", 0.8679, 0.1273, 0.0394], ["Ge", 0.6365, 0.8738, 0.0496], ["Ge", 0.8741, 0.6209, 0.0375], ["Ge", 0.0186, 0.2414, 0.0032], ["Ge", 0.2172, 0.0288, 0.0049], ["Ge", 0.0027, 0.7653, 0.004], ["Ge", 0.2789, 0.4847, 0.989], ["Ge", 0.4906, 0.2628, 0.9887], ["Ge", 0.7231, 0.0076, 0.0003], ["Ge", 0.5219, 0.7415, 0.0108], ["Ge", 0.7121, 0.5274, 0.9952], ["O", 0.5477, 0.5482, 0.4638], ["Ga", 0.1181, 0.1922, 0.7123], ["O", 0.0625, 0.1501, 0.8272], ["O", 0.3798, 0.3726, 0.9765], ["Ga", 0.7363, 0.6938, 0.8691], ["O", 0.695, 0.1096, 0.881], ["Ga", 0.4738, 0.6, 0.7351], ["O", 0.7253, 0.9663, 0.947], ["O", 0.2783, 0.0141, 0.612], ["Ga", 0.2378, 0.5049, 0.8857], ["O", 0.6053, 0.6311, 0.6079], ["O", 0.7075, 0.747, 0.8156], ["Ga", 0.5605, 0.8444, 0.7986], ["Ga", 0.4999, 0.728, 0.579], ["O", 0.1215, 0.489, 0.7452], ["O", 0.6786, 0.1074, 0.6213], ["O", 0.7459, 0.4542, 0.9508], ["O", 0.478, 0.08, 0.5646], ["Ga", 0.0223, 0.7745, 0.8657], ["Ga", 0.7299, 0.8223, 0.5267], ["O", 0.4954, 0.1642, 0.8457], ["Ga", 0.9578, 0.2346, 0.797], ["Ga", 0.9646, 0.4648, 0.7523], ["Ga", 0.0675, 0.5109, 0.5055], ["Ga", 0.1466, 0.8976, 0.5003], ["Ga", 0.1802, 0.7336, 0.928], ["Ga", 0.4784, 0.2987, 0.8824], ["Ga", 0.5835, 0.0473, 0.7446], ["O", 0.0732, 0.871, 0.825], ["O", 0.3503, 0.8797, 0.4364], ["O", 0.9375, 0.0498, 0.9085], ["Ga", 0.4478, 0.7257, 0.879], ["Ga", 0.9217, 0.0606, 0.6571], ["Ga", 0.1897, 0.626, 0.729], ["O", 0.7009, 0.8411, 0.632], ["O", 0.5125, 0.2325, 0.9339], ["Ga", 0.8292, 0.2548, 0.7009], ["Ga", 0.8908, 0.2469, 0.5146], ["O", 0.8738, 0.3065, 0.8894], ["O", 0.8543, 0.5948, 0.7546], ["Ga", 0.1436, 0.0132, 0.8183], ["O", 0.0228, 0.8721, 0.538], ["O", 0.2527, 0.2392, 0.5592], ["O", 0.1411, 0.858, 0.6368], ["O", 0.2141, 0.2649, 0.4826], ["O", 0.8897, 0.0098, 0.6056], ["O", 0.6243, 0.2004, 0.7707], ["O", 0.2124, 0.751, 0.483], ["Ga", 0.259, 0.8495, 0.5932], ["O", 0.7162, 0.7467, 0.4797], ["Ga", 0.3669, 0.2164, 0.6931], ["O", 0.8627, 0.7934, 0.887], ["Ga", 0.77, 0.2436, 0.6085], ["O", 0.0848, 0.4311, 0.8744], ["Ga", 0.028, 0.3154, 0.9104], ["O", 0.4558, 0.86, 0.843], ["O", 0.2716, 0.0664, 0.8477], ["O", 0.6339, 0.3331, 0.6181], ["O", 0.9638, 0.3902, 0.5156], ["O", 0.8809, 0.8816, 0.4447], ["O", 0.6152, 0.1158, 0.9847], ["O", 0.3628, 0.8308, 0.5477], ["O", 0.7584, 0.6616, 0.6776], ["Ga", 0.3167, 0.9641, 0.7394], ["O", 0.2662, 0.0933, 0.7086], ["O", 0.7743, 0.9783, 0.5413], ["Ga", 0.3045, 0.3612, 0.5228], ["O", 0.0915, 0.8768, 0.9095], ["O", 0.3215, 0.3513, 0.8744], ["Ga", 0.839, 0.9388, 0.7273], ["Ga", 0.7414, 0.4166, 0.8983], ["O", 0.7893, 0.2032, 0.4757], ["Ga", 0.6601, 0.7939, 0.6823], ["O", 0.4774, 0.0002, 0.9094], ["O", 0.1737, 0.7224, 0.5686], ["O", 0.9142, 0.866, 0.9773], ["O", 0.0779, 0.0912, 0.671], ["O", 0.0661, 0.5609, 0.4543], ["Ga", 0.6507, 0.4789, 0.5959], ["O", 0.9896, 0.2411, 0.7421], ["O", 0.811, 0.5159, 0.6051], ["O", 0.5233, 0.7212, 0.6974], ["O", 0.5125, 0.1067, 0.6977], ["O", 0.0951, 0.1116, 0.9808], ["Ga", 0.9591, 0.5089, 0.8464], ["O", 0.9455, 0.4003, 0.8036], ["O", 0.5211, 0.9845, 0.4819], ["Ga", 0.5369, 0.5018, 0.5155], ["Ga", 0.38, 0.7496, 0.6729], ["O", 0.6058, 0.4953, 0.7339], ["Ga", 0.8463, 0.7184, 0.7894], ["O", 0.2224, 0.3109, 0.7044], ["O", 0.4577, 0.866, 0.9871], ["O", 0.2411, 0.0085, 0.5233], ["O", 0.9156, 0.8504, 0.766], ["O", 0.35, 0.6067, 0.856], ["O", 0.327, 0.618, 0.7003], ["O", 0.6468, 0.988, 0.7975], ["Ga", 0.3395, 0.6433, 0.8027], ["Ga", 0.3578, 0.1457, 0.5906], ["O", 0.6673, 0.2823, 0.6935], ["O", 0.2118, 0.7122, 0.7774], ["O", 0.3867, 0.7665, 0.6196], ["O", 0.8223, 0.2975, 0.5618], ["O", 0.8139, 0.5434, 0.871], ["O", 0.6135, 0.6451, 0.9816], ["Ga", 0.0205, 0.7868, 0.6646], ["O", 0.5948, 0.6901, 0.8925], ["Ga", 0.9339, 1.0, 0.5521], ["Ga", 0.7199, 0.9654, 0.5964], ["Ga", 0.3874, 0.91, 0.9425], ["O", 0.8816, 0.3904, 0.4371], ["O", 0.4528, 0.9604, 0.7657], ["Ga", 0.9985, 0.7291, 0.569], ["O", 0.2547, 0.5437, 0.9394], ["O", 0.8563, 0.4126, 0.7138], ["O", 0.4128, 0.2214, 0.639], ["O", 0.8348, 0.0915, 0.7095], ["Ga", 0.0842, 0.8203, 0.7689], ["O", 0.3029, 0.8781, 0.6934], ["O", 0.1705, 0.9641, 0.765], ["Ga", 0.6533, 0.1377, 0.8233], ["O", 0.4405, 0.6202, 0.5409], ["O", 0.1241, 0.6556, 0.8836], ["Ga", 0.5751, 0.1978, 0.6526], ["O", 0.973, 0.5915, 0.5411], ["O", 0.078, 0.7381, 0.7152], ["O", 0.2516, 0.9933, 0.9529], ["O", 0.1167, 0.699, 0.9761], ["O", 0.4242, 0.3195, 0.7315], ["Ga", 0.7831, 0.6822, 0.6164], ["O", 0.9187, 0.9032, 0.6807], ["O", 0.2243, 0.5073, 0.5214], ["O", 0.8251, 0.1662, 0.8204], ["O", 0.4579, 0.3709, 0.5299], ["O", 0.9646, 0.6617, 0.8241], ["O", 0.0038, 0.1357, 0.5315], ["Ga", 0.105, 0.0428, 0.9229], ["O", 0.3687, 0.3865, 0.4443], ["Ga", 0.461, 0.9561, 0.5319], ["O", 0.8821, 0.2266, 0.6488], ["Ga", 0.2844, 0.669, 0.5303], ["Ga", 0.4262, 0.0192, 0.8561], ["O", 0.4787, 0.7066, 0.7804], ["O", 0.36, 0.5149, 0.769], ["O", 0.1362, 0.1955, 0.9001], ["Ga", 0.8684, 0.9072, 0.9272], ["O", 0.9934, 0.3338, 0.9622], ["O", 0.2251, 0.2866, 0.7959], ["Ga", 0.2737, 0.3783, 0.7549], ["Ga", 0.5819, 0.3265, 0.7382], ["Ga", 0.7534, 0.5415, 0.7135], ["O", 0.68, 0.9015, 0.7243], ["O", 0.3369, 0.778, 0.916], ["Ga", 0.2186, 0.2358, 0.8482], ["Ga", 0.1673, 0.1482, 0.5207], ["O", 0.8212, 0.7519, 0.5657], ["O", 0.6833, 0.4914, 0.5403], ["O", 0.6128, 0.3748, 0.8703], ["Ga", 0.6076, 0.0877, 0.9281], ["O", 0.955, 0.7045, 0.6238], ["Ga", 0.8545, 0.4734, 0.552], ["Ga", 0.8506, 0.149, 0.8758], ["O", 0.59, 0.8525, 0.5565], ["O", 0.0831, 0.0037, 0.4638], ["Ga", 0.2088, 0.9901, 0.6613]]}, "definitions": "The barrier for holes is the channel's valence edge less the insulator's, and that for electrons is the insulator's conduction edge less the channel's. By our own rule, the glass's valence edge passes over one filled level for every 20 anions, which in oxides usually puts it 0.2 to 0.7 eV under the highest, and with nitrogen can put it further. Its conduction edge passes over up to as many empty levels that are spread over fewer than ten atoms.", "run_times": ["r²SCAN and HSE06 on the channel's crystal in our DFT code (8 atoms): 44 s on 16 vCPUs (Intel Xeon).", "melt, quench and vibrations of the glass with PET-MAD, 6 runs (125 atoms): 2,142 to 2,286 s each on 4 vCPUs (AMD EPYC).", "r²SCAN relaxation of the glass in our DFT code, 6 runs (125 atoms): 135 to 645 s each on 16 vCPUs (AMD EPYC, Intel Xeon).", "levels of the glass in our DFT code, once with HSE06 and twice with dielectric-dependent PBE0, 6 runs (125 atoms): 434 to 827 s each on 16 vCPUs (AMD EPYC).", "melt and quench of the insulator on the channel with PET-MAD, 10 runs (254 atoms): 618 to 1,882 s each on 16 vCPUs (AMD EPYC, Intel Xeon).", "r²SCAN relaxation of the stack in our DFT code, 10 runs (254 atoms): 312 to 613 s each on 16 vCPUs (AMD EPYC, Intel Xeon)."]}